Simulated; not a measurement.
{"formula": "Mg5RhAu2", "space_group": "Pbam", "property": "Mössbauer parameters", "of": {"nucleus": "197Au"}, "method": {"name": "r²SCAN", "program": "dft", "known_error": "Those of linear gold(I) were 11 to 38% too small, and those of square-planar gold(III) up to 1.9 mm/s off, most of all where the measured one is near zero."}, "notes": ["Spin–orbit coupling is left out, which can move the gradients at and beside Au. In our tests it moved some heavy elements' by next to nothing, and Bi's in Bi₂Se₃ by over half.", "The line was fitted to shifts from −1.47 to +2.45 mm/s, so one outside that range may be further off."], "structure": {"cell": {"a": 5.659, "b": 11.142, "c": 4.417}, "sites": [["Mg", "2a", 0, 0, 0], ["Mg", "4g", 0.0976, 0.2661, 0], ["Mg", "4h", 0.174, 0.6063, 0.5], ["Rh", "2c", 0, 0.5, 0], ["Au", "4h", 0.1728, 0.8652, 0.5]], "relaxed_in": "r²SCAN", "starting_structure": "a calculated one from the Alexandria database"}, "values": {"sites": {"Au": {"isomer_shift_mm_per_s": null, "quadrupole_splitting_mm_per_s": 1.97, "Vzz_1e21_V_per_m2": 18.6, "asymmetry": 0.01, "Vzz_axis": "at 53° to its shortest bond (to Mg)"}}}, "ground_state": {"method": "r²SCAN", "program": "dft", "energy_above_hull_meV_per_atom": 26, "magnetic_order": "none"}, "notes_on_the_results": {"notes": ["The parameters are for atoms at rest. Velocities are for the γ ray of 77.3 keV. The splitting has the sign of eQVzz, for the ground level's tabulated quadrupole moment Q of +547 mb (Stone, IAEA, INDC(NDS)-0833, 2021).", "At Au the isomer shift comes out as +4.97 mm/s.", "By Löwdin's projections in the DFT code, Au's d orbitals hold 9.82 electrons, and dxy + dx²−y² − (dxz + dyz)/2 − dz² is −0.02, with z along the axis of Vzz. These counts move charge from anions to cations, so they compare only between sites with like neighbours, and to about 0.03 electron. A positive imbalance makes Vzz more positive, but uneven p orbitals, which aren't counted, often outweigh it.", "The isomer shift is against a source in Pt, from the density at the nucleus by a straight line that is fitted to the measured shifts of 12 sites. It misses those by nearly a fifth of their range, so the shift isn't given as a value."]}, "run_times": {"this_property": ["r²SCAN single point with electric field gradients (16 atoms, 640 k-points): 91 s on 4 vCPUs (Intel Xeon).", "r²SCAN single point with electric field gradients on a coarser k-mesh as a check (16 atoms, 336 k-points): 2.1 min on 4 vCPUs (Intel Xeon).", "r²SCAN single point (16 atoms, 336 k-points): 20 s on 16 vCPUs (AMD EPYC).", "Together these used 20 vCPU-minutes."]}}